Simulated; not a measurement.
{"formula": "Sr2Pd2Sn", "space_group": "Fdd2", "property": "plasma frequency and Fermi velocity", "method": {"name": "r²SCAN", "program": "The DFT code and BoltzTraP2 26.3.1", "known_error": "In our tests on 28 metals, its plasma frequencies missed the measured ones by 13% in the median and were mostly too high, most of all in the magnets Fe and FeSn, at 1.7 and 2.6 times the measured."}, "notes": ["BoltzTraP2 interpolated the bands from 433 irreducible k-points. The sums over the Fermi surface are at 300 K, without spin–orbit coupling. The plasma frequency is Drude's, unscreened. All electrons are taken to have one mean free path λ, which isn't calculated. Correlations that make electrons heavier are left out."], "caution": "Some of these results are doubtful; see the notes after them.", "structure": {"cell": {"a": 10.605, "b": 16.4, "c": 5.961}, "sites": [["Sr", "16b", 0.082, 0.2018, 0], ["Pd", "16b", 0.0858, 0.1254, 0.5037], ["Sn", "8a", 0, 0, 0.2532]], "relaxed_in": "r²SCAN", "starting_structure": "a calculated one, made by putting other elements into a structure from the Materials Project or the Crystallography Open Database and relaxing it with the learned potential PET-OMat"}, "values": {"plasma_frequency_eV": 0.95, "rms_fermi_velocity_1e5_m_per_s": 3.47, "resistivity_times_mean_free_path_1e-16_ohm_m2": 209, "lowest_plasma_frequency_eV": 0.76, "highest_plasma_frequency_eV": 1.24, "resistivity_times_mean_free_path_along_best_axis_1e-16_ohm_m2": 146, "resistivity_times_mean_free_path_along_worst_axis_1e-16_ohm_m2": 275}, "ground_state": {"method": "r²SCAN", "program": "dft", "energy_above_hull_meV_per_atom": 0, "magnetic_order": "none"}, "notes_on_the_results": {"notes": ["The plasma frequency is 1.24 eV along b, 0.78 along c and 0.76 along a, with a root mean square of 0.95. On their own k-mesh, these sums have 0.075 states per eV and atom at the Fermi level.", "The resistivity times λ is 146 × 10⁻¹⁶ Ω m² along b, 261 along c and 275 along a, with a harmonic mean of 209.", "In this method it has few carriers, whose number rests on a slight overlap of the bands, so these figures are only rough.", "The remaining notes are on the crystal's structure and ground state.", "Learned potentials relaxed some other structures of this formula and put them higher, and DFT didn't calculate them, so one may still be lower."]}, "run_times": {"this_property": ["r²SCAN single point with band energies, 5 runs (10 atoms, 192 k-points): from 15 s (bands at 70 k-points) to 45 s (bands at 320 k-points) on 16 vCPUs (AMD EPYC), summing to 2.6 min.", "BoltzTraP2, band interpolation and Boltzmann transport, 3 runs (10 atoms, 4 bands): from 3 s (70 irreducible k-points) to 4 s (433 irreducible k-points) on 4 vCPUs (AMD EPYC), summing to 10 s.", "Together these used 42 vCPU-minutes."]}}